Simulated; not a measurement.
{"series": "Responses to fields and strains: Fluorite oxides with 2 In on cation sites and 1 anion vacancy, in a cell of 32 formula units, as a (001) film at 0% strain", "what_changes": "the host", "about": "These values are gathered from the members' own records, and the series may have further members that aren't given here. A pair of members is compared in the methods that have both. The methods disagree on it if two put it in opposite orders, each by more than any stated margin, and it's otherwise too close to tell if one is within that margin. Signs are counted likewise. A percentage is null where the mean size is within the margin. Agreement between methods doesn't show that they're right.", "quantities": [{"quantity": "the polar phase's static permittivity normal to the film", "methods_and_checks": ["DFT, for one domain at 0 K, from structures that the learned potential PET-MAD proposed. Each functional has its own relaxations. Against measurements, the static permittivity of stress-free cells in r²SCAN+rVV10 had errors of −31 to +145% (8 values) in HfO2 and its alloys and −11 to +27% (6 values) in ZrO2 and its alloys."], "members": [{"member": "HfO2", "r²SCAN+rVV10": 21.5, "r²SCAN": 22.2, "PBEsol": 22.6, "LDA": 21.3}, {"member": "ZrO2", "r²SCAN+rVV10": 27.2, "r²SCAN": 28.1, "PBEsol": 28.0, "LDA": 26.3}], "agreement": {"margin": 0.3, "all methods": {"on_each_member's_sign": {"agree": 2, "disagree": 0}, "on_each_pair's_order": {"agree": 1, "disagree": 0}}, "r²SCAN against r²SCAN+rVV10": {"on_each_member's_sign": {"agree": 2, "disagree": 0}, "on_each_pair's_order": {"agree": 1, "disagree": 0}, "mean_difference": 0.8, "mean_absolute_difference_as_percent_of_the_mean_size": 3.3, "mean_absolute_difference_in_changes_between_members_as_percent_of_their_mean_size": 3.5}, "PBEsol against r²SCAN+rVV10": {"on_each_member's_sign": {"agree": 2, "disagree": 0}, "on_each_pair's_order": {"agree": 1, "disagree": 0}, "mean_difference": 0.95, "mean_absolute_difference_as_percent_of_the_mean_size": 3.9, "mean_absolute_difference_in_changes_between_members_as_percent_of_their_mean_size": 5.3}, "LDA against r²SCAN+rVV10": {"on_each_member's_sign": {"agree": 2, "disagree": 0}, "on_each_pair's_order": {"agree": 1, "disagree": 0}, "mean_difference": -0.55, "mean_absolute_difference_as_percent_of_the_mean_size": 2.3, "mean_absolute_difference_in_changes_between_members_as_percent_of_their_mean_size": 12.3}}}, {"quantity": "the polar phase's e33, in C/m²", "methods_and_checks": ["DFT, for one domain at 0 K, from structures that the learned potential PET-MAD proposed. Each functional has its own relaxations. Signs are for an axis along the polarisation, as counted from the fluorite structure. This quantity wasn't checked against measurements in HfO2 or ZrO2."], "members": [{"member": "HfO2", "r²SCAN+rVV10": -1.19, "r²SCAN": -1.09, "PBEsol": -1.14, "LDA": -1.26}, {"member": "ZrO2", "r²SCAN+rVV10": -1.36, "r²SCAN": -1.21, "PBEsol": -1.29, "LDA": -1.49}], "agreement": {"margin": 0.015, "all methods": {"on_each_member's_sign": {"agree": 2, "disagree": 0}, "on_each_pair's_order": {"agree": 1, "disagree": 0}}, "r²SCAN against r²SCAN+rVV10": {"on_each_member's_sign": {"agree": 2, "disagree": 0}, "on_each_pair's_order": {"agree": 1, "disagree": 0}, "mean_difference": 0.125, "mean_absolute_difference_as_percent_of_the_mean_size": 9.8, "mean_absolute_difference_in_changes_between_members_as_percent_of_their_mean_size": 29.4}, "PBEsol against r²SCAN+rVV10": {"on_each_member's_sign": {"agree": 2, "disagree": 0}, "on_each_pair's_order": {"agree": 1, "disagree": 0}, "mean_difference": 0.06, "mean_absolute_difference_as_percent_of_the_mean_size": 4.7, "mean_absolute_difference_in_changes_between_members_as_percent_of_their_mean_size": 11.8}, "LDA against r²SCAN+rVV10": {"on_each_member's_sign": {"agree": 2, "disagree": 0}, "on_each_pair's_order": {"agree": 1, "disagree": 0}, "mean_difference": -0.1, "mean_absolute_difference_as_percent_of_the_mean_size": 7.8, "mean_absolute_difference_in_changes_between_members_as_percent_of_their_mean_size": 35.3}}}, {"quantity": "the polar phase's d33 with its plane clamped, in pm/V", "methods_and_checks": ["DFT, for one domain at 0 K, from structures that the learned potential PET-MAD proposed. Each functional has its own relaxations. Signs are for an axis along the polarisation, as counted from the fluorite structure. This quantity wasn't checked against measurements in HfO2 or ZrO2."], "members": [{"member": "HfO2", "r²SCAN+rVV10": -2.92, "r²SCAN": -2.68, "PBEsol": -2.96, "LDA": -3.13}, {"member": "ZrO2", "r²SCAN+rVV10": -3.59, "r²SCAN": -3.18, "PBEsol": -3.54, "LDA": -3.93}], "agreement": {"margin": 0.05, "all methods": {"on_each_member's_sign": {"agree": 2, "disagree": 0}, "on_each_pair's_order": {"agree": 1, "disagree": 0}}, "r²SCAN against r²SCAN+rVV10": {"on_each_member's_sign": {"agree": 2, "disagree": 0}, "on_each_pair's_order": {"agree": 1, "disagree": 0}, "mean_difference": 0.325, "mean_absolute_difference_as_percent_of_the_mean_size": 10.0, "mean_absolute_difference_in_changes_between_members_as_percent_of_their_mean_size": 25.4}, "PBEsol against r²SCAN+rVV10": {"on_each_member's_sign": {"agree": 2, "disagree": 0}, "on_each_pair's_order": {"agree": 1, "disagree": 0}, "mean_difference": 0.005, "mean_absolute_difference_as_percent_of_the_mean_size": 1.4, "mean_absolute_difference_in_changes_between_members_as_percent_of_their_mean_size": 13.4}, "LDA against r²SCAN+rVV10": {"on_each_member's_sign": {"agree": 2, "disagree": 0}, "on_each_pair's_order": {"agree": 1, "disagree": 0}, "mean_difference": -0.275, "mean_absolute_difference_as_percent_of_the_mean_size": 8.4, "mean_absolute_difference_in_changes_between_members_as_percent_of_their_mean_size": 19.4}}}, {"quantity": "the tetragonal phase's static permittivity normal to the film, with its fourfold axis in the film's plane", "methods_and_checks": ["DFT, for one domain at 0 K, from structures that the learned potential PET-MAD proposed. Each functional has its own relaxations. Against measurements, the static permittivity of stress-free cells in r²SCAN+rVV10 had errors of −31 to +145% (8 values) in HfO2 and its alloys and −11 to +27% (6 values) in ZrO2 and its alloys."], "members": [{"member": "HfO2", "note": "In every method the tetragonal cell has distorted with the cell's own period, and only 50 to 53% of the Hf and Zr that could have eight bonds keep them. That can halve its permittivity.", "r²SCAN+rVV10": 34.9, "r²SCAN": 35.6, "PBEsol": 36.0, "LDA": 34.5}, {"member": "ZrO2", "r²SCAN+rVV10": 68.3, "r²SCAN": 78.7, "PBEsol": 76.1, "LDA": 57.7}], "agreement": {"margin": 0.6, "all methods": {"on_each_member's_sign": {"agree": 2, "disagree": 0}, "on_each_pair's_order": {"agree": 1, "disagree": 0}}, "r²SCAN against r²SCAN+rVV10": {"on_each_member's_sign": {"agree": 2, "disagree": 0}, "on_each_pair's_order": {"agree": 1, "disagree": 0}, "mean_difference": 5.55, "mean_absolute_difference_as_percent_of_the_mean_size": 10.8, "mean_absolute_difference_in_changes_between_members_as_percent_of_their_mean_size": 29.0}, "PBEsol against r²SCAN+rVV10": {"on_each_member's_sign": {"agree": 2, "disagree": 0}, "on_each_pair's_order": {"agree": 1, "disagree": 0}, "mean_difference": 4.45, "mean_absolute_difference_as_percent_of_the_mean_size": 8.6, "mean_absolute_difference_in_changes_between_members_as_percent_of_their_mean_size": 20.1}, "LDA against r²SCAN+rVV10": {"on_each_member's_sign": {"agree": 2, "disagree": 0}, "on_each_pair's_order": {"agree": 1, "disagree": 0}, "mean_difference": -5.5, "mean_absolute_difference_as_percent_of_the_mean_size": 10.7, "mean_absolute_difference_in_changes_between_members_as_percent_of_their_mean_size": 30.5}}}, {"quantity": "the monoclinic phase's static permittivity normal to the film, with its long axis (when stress-free) along the film's normal and its twofold axis in the film's plane", "methods_and_checks": ["DFT, for one domain at 0 K, from structures that the learned potential PET-MAD proposed. Each functional has its own relaxations. Against measurements, the static permittivity of stress-free cells in r²SCAN+rVV10 had errors of −31 to +145% (8 values) in HfO2 and its alloys and −11 to +27% (6 values) in ZrO2 and its alloys."], "members": [{"member": "HfO2", "r²SCAN+rVV10": 14.5, "r²SCAN": 14.8, "PBEsol": 15.2, "LDA": 14.5}, {"member": "ZrO2", "r²SCAN+rVV10": 16.3, "r²SCAN": 16.6, "PBEsol": 16.9, "LDA": 16.0}], "agreement": {"margin": 0.2, "all methods": {"on_each_member's_sign": {"agree": 2, "disagree": 0}, "on_each_pair's_order": {"agree": 1, "disagree": 0}}, "r²SCAN against r²SCAN+rVV10": {"on_each_member's_sign": {"agree": 2, "disagree": 0}, "on_each_pair's_order": {"agree": 1, "disagree": 0}, "mean_difference": 0.3, "mean_absolute_difference_as_percent_of_the_mean_size": 1.9, "mean_absolute_difference_in_changes_between_members_as_percent_of_their_mean_size": 0.0}, "PBEsol against r²SCAN+rVV10": {"on_each_member's_sign": {"agree": 2, "disagree": 0}, "on_each_pair's_order": {"agree": 1, "disagree": 0}, "mean_difference": 0.65, "mean_absolute_difference_as_percent_of_the_mean_size": 4.2, "mean_absolute_difference_in_changes_between_members_as_percent_of_their_mean_size": 5.6}, "LDA against r²SCAN+rVV10": {"on_each_member's_sign": {"agree": 2, "disagree": 0}, "on_each_pair's_order": {"agree": 1, "disagree": 0}, "mean_difference": -0.15, "mean_absolute_difference_as_percent_of_the_mean_size": 1.0, "mean_absolute_difference_in_changes_between_members_as_percent_of_their_mean_size": 16.7}}}]}